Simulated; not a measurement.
{"formula": "SrCu2Zn9", "space_group": "I4_1/amd", "property": "Bader charges", "method": {"name": "r²SCAN, with Bader's analysis of the density", "program": "our DFT code", "known_error": "In our tests on over 100 crystals, our DFT code's and VASP's mean charges of an element differed by 0.01 e in the median, and by about 0.3 e at most, in perchlorates, where our DFT code's match a calculation with all the electrons."}, "notes": ["Sites are numbered by element in the order of the structure's list, and are given only where an element's atoms differ by 0.05 e or more.", "A Bader charge is not an oxidation state: in a salt it's usually smaller, and in an alloy it also counts how the atoms share the space.", "Our own script averages the atoms' charges, and gives any maximum of the density on a bond between two like atoms of a non-metal or metalloid to those atoms.", "Electrons between the atoms, as in an electride, count as an atom's unless the density has a maximum there."], "structure": {"origin_choice": 2, "cell": {"a": 10.482, "c": 6.752}, "sites": [["Sr", "4a", 0, 0.75, 0.125], ["Cu", "8d", 0, 0, 0.5], ["Zn", "4b", 0, 0.25, 0.375], ["Zn", "32i", 0.1232, 0.0439, 0.1897]], "relaxed_in": "r²SCAN", "starting_structure": "a calculated one from the Alexandria database"}, "values": {"mean_charges_e": {"Sr": 1.35, "Cu": -0.37, "Zn": -0.07}, "charges_of_unlike_sites_e": {"Zn1": 0.09, "Zn2": -0.09}, "mean_basin_volumes_Å3": {"Sr": 18.2, "Cu": 14.4, "Zn": 15.4}}, "ground_state": {"method": "r²SCAN", "program": "our DFT code", "energy_above_hull_meV_per_atom": 0, "magnetic_order": "none"}, "run_times": {"this_property": ["Our DFT code, r²SCAN single point with Bader charges (24 atoms, 256 k-points): 28 s on 16 vCPUs (AMD EPYC)."]}}